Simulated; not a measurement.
{"formula": "TbBi2O4I", "space_group": "P4/mmm", "property": "effective masses", "method": {"name": "r²SCAN without spin–orbit coupling or phonons, as the bare bands' conductivity masses, averaged over each edge's carriers at 300 K", "program": "Our DFT code and BoltzTraP2 26.3.1 (and our DFT code for the ground state's spin–orbit coupling)", "known_error": "Without spin–orbit coupling, masses in compounds of Tl, Pb, Bi, Po or At can be far off, and in our tests on two lead chalcogenides were about four times the measured ones or more."}, "notes": ["A carrier's mass is the harmonic mean over directions.", "The distance to the next band is the least at one k-point, among the states within 0.1 eV of the edge.", "Spin–orbit coupling on its heavy atoms can change the masses markedly.", "Real 4f levels, which are left out, can lie within the gap, and then take the place of a band edge.", "The remaining notes are on the crystal's structure and ground state.", "Tb is calculated as trivalent, with its 4f electrons held in the core, so their moment and levels are left out. Its PAW file is pslibrary's, regenerated with an added f projector that was set by agreement with VASP.", "The gap in r²SCAN is typically 20 to 30% too narrow, by our tests.", "With spin–orbit coupling a gap in r²SCAN is usually too narrow, so it needn't be nearer the real one than the gap without."], "structure": {"cell": {"a": 3.918, "c": 9.684}, "sites": [["Tb", "1a", 0, 0, 0], ["Bi", "2h", 0.5, 0.5, 0.2549], ["O", "4i", 0, 0.5, 0.1426], ["I", "1b", 0, 0, 0.5]], "relaxed_in": "r²SCAN", "starting_structure": "a measured one from the Crystallography Open Database"}, "values": {"electron_mass_mₑ": 0.24, "electron_masses_by_direction_mₑ": null, "electron_density_of_states_mass_mₑ": 0.26, "effective_density_of_conduction_states_at_300_K_per_cm3": 3.2e+18, "conduction_bottom_at": "Γ", "distance_to_the_next_conduction_band_eV": 1.71, "hole_mass_mₑ": 0.77, "hole_masses_by_direction_mₑ": null, "hole_density_of_states_mass_mₑ": 3.3, "effective_density_of_valence_states_at_300_K_per_cm3": 1.5e+20, "valence_top_at": "X", "distance_to_the_next_valence_band_eV": 0.19}, "ground_state": {"method": "r²SCAN", "program": "Our DFT code, and our DFT code for spin–orbit coupling", "energy_above_hull_meV_per_atom": 0, "magnetic_order_without_4f_moments": "none"}, "notes_on_the_results": {"notes": ["The remaining notes are on the crystal's structure and ground state.", "The earlier builds can't add it with PAW files that hold 4f electrons in the core. The two runs' gaps are 1.32 eV with the coupling and 1.74 eV without it, and the gap that is given adds that change to the ground state's own."]}, "run_times": {"this_property": ["Our DFT code, r²SCAN single point with band energies, 3 runs (8 atoms, 64 k-points): from 7 s (bands at 1 k-point) to 19 s (bands at 188 k-points) on 4 vCPUs (AMD EPYC), summing to 36 s.", "Our DFT code, r²SCAN single point with band energies, 4 runs (8 atoms, 64 k-points): from 5 s to 10 s (both of those: bands at 320 k-points) on 16 vCPUs (AMD EPYC), summing to 28 s.", "BoltzTraP2, band interpolation and Boltzmann transport (8 atoms, 3 bands, 700 irreducible k-points): 23 s on 4 vCPUs (AMD EPYC).", "Together these used 11 vCPU-minutes."]}}